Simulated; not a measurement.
{"formula": "Rb3BiPu2Se6", "space_group": "C2/m", "property": "electric field gradients and quadrupole couplings", "method": {"name": "r²SCAN+rVV10", "program": "dft", "known_error": "In our tests on 74 crystals, none a known magnet or with a U, 83 quadrupole couplings lay typically 10% from the measured ones, but small ones can be far off, and in four salts with nearly degenerate d orbitals Fe's Mössbauer splittings were mostly 1.6 to 3 times too large."}, "notes": ["The gradients are for atoms at rest. Vzz is the tensor's principal value of largest size. A coupling is the size of eQVzz/h, for the isotope's tabulated quadrupole moment Q (Stone, IAEA, INDC(NDS)-0833, 2021, and for Bi arXiv:2503.19488). A site's number counts its element's sites in the structure's order. The gradients are calculated with harder PAW data than usual, which can change the gradients at elements other than Bi by about a tenth.", "Spin–orbit coupling is left out, which can move the gradients at and beside Bi and Pu. In our tests it moved some heavy elements' by next to nothing, and Bi's in Bi₂Se₃ by over half.", "The remaining notes are on the crystal's structure and ground state.", "A partly filled 5f shell has several states in r²SCAN, and a calculation can end in one that is up to 0.1 eV per atom above the lowest, with another gap and another ranking of the magnetic orders.", "r²SCAN puts the filled 5f levels of plutonium too high and the empty ones too low, so the real gap may be much wider than r²SCAN's. The ground state leaves out spin–orbit coupling, which may narrow or close its gap.", "r²SCAN+rVV10 can choose the wrong magnetic order, or give one to a crystal that really has none."], "caution": "The crystal's structure or ground state is in some doubt; see the notes after the results.", "structure": {"cell": {"a": 7.481, "b": 12.956, "c": 8.243, "beta": 107.53}, "sites": [["Rb", "2a", 0, 0, 0], ["Rb", "4g", 0, 0.3349, 0], ["Bi", "2d", 0, 0.5, 0.5], ["Pu", "4h", 0, 0.1668, 0.5], ["Se", "4i", 0.2312, 0, 0.701], ["Se", "8j", 0.2351, 0.3325, 0.7015]], "relaxed_in": "r²SCAN+rVV10", "starting_structure": "a calculated one from the Alexandria database"}, "values": {"sites": {"Rb1": {"Vzz_1e21_V_per_m2": -4.57, "asymmetry": 0.08, "isotope": "87Rb", "quadrupole_coupling_size_MHz": 14.7, "highest_NQR_line_MHz": 7.38}, "Rb2": {"Vzz_1e21_V_per_m2": -4.52, "asymmetry": 0.07, "isotope": "87Rb", "quadrupole_coupling_size_MHz": 14.6, "highest_NQR_line_MHz": 7.3}, "Bi": {"Vzz_1e21_V_per_m2": -8.37, "asymmetry": 0.03, "Vzz_axis": "at 58° to its shortest bond (to Se)", "isotope": "209Bi", "quadrupole_coupling_size_MHz": 85.4, "highest_NQR_line_MHz": 14.2}, "Pu": {"Vzz_1e21_V_per_m2": null}, "Se1": {"Vzz_1e21_V_per_m2": 13.8, "asymmetry": 0.15}, "Se2": {"Vzz_1e21_V_per_m2": 13.7, "asymmetry": 0.19}}}, "ground_state": {"method": "r²SCAN+rVV10", "program": "dft", "energy_above_hull_meV_per_atom": 0, "magnetic_order": "antiferromagnetic"}, "notes_on_the_results": {"notes": ["In 10²¹ V/m², Vzz comes out as +9.14 (asymmetry 0.64) at Pu. That isn't given as a value, since the f shell may be partly filled, and this calculation can't be relied on for which of its orbitals are filled.", "By Löwdin's projections, Bi's p orbital along the axis of Vzz holds 0.77 electrons, and the two across it 0.71 each on average. These counts move charge from anions to cations, so they compare only between sites with like neighbours, and to about 0.03 electron. In our tests an imbalance of under 0.2 electron followed the gradient poorly.", "The gradients are those of the magnetic state, whose order, uneven filling of the orbitals or slight distortion can give a site a gradient or an asymmetry that the structure's symmetry forbids. Where it makes a site's atoms differ, the largest is given. Vzz runs from +13.3 to +13.8 at Se1 and from +12.8 to +13.7 at Se2. An NQR line leaves out the hyperfine field of that order, which would split it.", "The remaining notes are on the crystal's structure and ground state.", "The ground state's moments on plutonium are the spins alone, without the orbital moments that spin–orbit coupling brings. The real moments on plutonium, and their order, may be quite different, or they may vanish.", "In its magnetic order, a distortion shifts atoms by up to 0.02 Å, which is averaged out in the structure that is given."]}, "run_times": {"this_property": ["r²SCAN+rVV10 single point with electric field gradients (48 atoms, 36 k-points, spin-polarised, 800 eV cutoff): 33 min on 32 vCPUs (Intel Xeon).", "r²SCAN+rVV10 single point (48 atoms, 36 k-points, spin-polarised): 26 min on 16 vCPUs (Intel Xeon).", "Together these used 25 vCPU-hours."]}}